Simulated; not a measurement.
{"fragment": "NiO(CH2CHCH2)", "formula": "NiC3H5O", "face": "Ni(111)", "about": "Part of a network of reactions for the thermal atomic layer deposition of Ni on itself. The slab was cut from the crystal at rev-vdW-DF2's lattice (a = 3.497 Å), and is 6.1 Å thick, with its lowest 50% of atoms held. It's a magnet in rev-vdW-DF2, with up to 0.7 μB on an atom, and the learned potentials that proposed its structures take no spin. In rev-vdW-DF2's tests of this slab with Cl, CO and an adatom, a finer k-mesh than the energies' moved an energy of adsorption by up to 0.01 eV (0.8%), a wider cell (where the site was the same) by 0.007 eV (0.4%), and more held layers by 0.01 eV (0.6%), where the percentages are of those energies' mean size. r²SCAN+rVV10 makes the clean slab a stronger magnet than rev-vdW-DF2 does (0.81 μB an atom against 0.65), and can stand apart on it: counted from CH₄ and H₂, it puts a C atom 0.48 eV higher, against at most 0.13 on the pure metals without spin.", "method": "Plane-wave PAW DFT. rev-vdW-DF2 made the structures and vibrations, from starts that learned potentials proposed, and r²SCAN+rVV10, optB88-vdW and RPBE are single points on those structures. optB88-vdW is close kin to rev-vdW-DF2, so their agreement shows little, and RPBE has no dispersion, so it binds large fragments too weakly. A star marks what is adsorbed. Each fragment is alone in its cell on a clean face, where a film that grows is crowded and rough. Energies are electronic, with no zero-point energy unless they say so. The slab is Ni64, with its lowest 32 atoms held, in a cell of 0.85 nm² by 22.5 Å, with a dipole correction. Its k-mesh is 2×2 shifted for structures and 3×3 shifted for energies, which are extrapolated from a Gaussian smearing of 0.2 eV. Each energy had a search for lower electronic states. rev-vdW-DF2's also tested for a magnet, and the other methods have spin only where it found one. Free molecules and solids were relaxed in rev-vdW-DF2 too, in cells and meshes of their own, and each method has one cutoff for them and the slab. Atoms count as bonded within 1.22 times the sum of their covalent radii plus 0.1 Å, and hollows of different stacking aren't told apart. Wavenumbers are with the slab held still, so by the reduced mass the stretch of a bond to one of its atoms is too low, by up to about half where that atom is much the lighter.", "search": "The learned potential PET-MAD relaxed 112 starts, which were made by docking it at random sites. It then tried 96 changes to the lowest. Another learned potential relaxed 144 more starts. DFT relaxed 5 of the proposed structures.", "known_errors": ["Against 9 binding energies of H, O and small molecules on Ru, Rh and Ir, derived from measurements, the mean absolute error was 0.33 eV (29% of the mean size) in rev-vdW-DF2, 0.49 (43%) in r²SCAN+rVV10, 0.33 (29%) in optB88-vdW and 0.29 (25%) in RPBE. In rev-vdW-DF2, all of them were too strong. RPBE's error is mostly that of NH₃ and two alkanes, which it binds too weakly or not at all. In rev-vdW-DF2, 7 differences between them of over 0.2 eV (0.61 on average) were 25% off, and 100% had the right sign. So rev-vdW-DF2 missed our pass mark (0.2 eV and 25%, with differences under 50% off and 85% right in sign). Trends between faces are barely tested. No measured case had a halogen, a precursor or a large ligand, or was on Mo or a compound.", "In all 26 whole reactions that were checked against tabulated enthalpies (of metal halides, carbonyls and RuO₄), all four methods put the way from the gaseous precursor to the film too far uphill, by a mean 1.6 to 1.9 eV a molecule (47% to 57% of the mean size). Their spread doesn't show this error, and how it's shared among the steps is unknown.", "A random 75 early fragments were searched again, about three times as hard and from another seed. In rev-vdW-DF2 that found a state over 0.1 eV lower (3% of a mean formation energy) in 6 of them, by at most 0.8 eV. The larger ones among them had had about 50 to 65 starts on PET-MAD, where later ones have 112."], "first_starts_that_became_something_else_on_PET-MAD": {"NiO(CH2CHCH)* + H*": 2}, "formation_energy_eV": {"reaction": "Ni(solid) + 3 CH4(g) + H2O(g) → NiO(CH2CHCH2)* + 4.5 H2(g)", "rev-vdW-DF2": 2.8, "r²SCAN+rVV10": 2.86, "optB88-vdW": 2.75, "RPBE": 4.41, "range": "1.66 eV, 52% of their mean size (0.11 eV without RPBE)", "signs": "agree"}, "in_rev-vdW-DF2": {"bonded": "Ni to 3 Ni; C to 3 Ni; H to 1 Ni; O to 3 Ni", "bonds_to_the_slab_Å": {"Ni1–Ni(s)": [2.36, 2.4, 2.72], "C2–Ni(s)": [2.09, 2.12, 2.19], "H3–Ni(s)": [1.81], "O10–Ni(s)": [1.89, 1.91, 1.96]}, "own_bonds_Å": {"C2–H3": 1.14, "Ni1–C5": 2.08, "C2–C5": 1.49, "Ni1–C7": 1.94, "C5–C7": 1.42, "Ni1–O10": 1.85}, "bader_charge_e": -0.89, "bader_charges_e": {"Ni1": 0.45, "C2": -0.31, "C5": -0.1, "C7": -0.14, "O10": -0.96}, "work_function_eV": {"clean": 5.33, "with_it": 4.49}, "d_band_centre_of_the_bonded_atoms_when_clean_eV": -1.46, "moment_of_the_cell_μB": {"clean": 41.45, "with_it": 40.94}, "largest_move_of_a_slab_atom_Å": 0.16, "wavenumbers_cm-1": "66 109 137 163 194 208 299 331 383 413 459 464 505 635 669 845 881 907 1009 1097 1173 1200 1272 1347 1436 2499 2660 2993 3030 3079", "poses_and_their_eV_above_it_on_the_structures_mesh": [["Ni to 3 Ni; C to 3 Ni; H to 1 Ni; O to 3 Ni", 0.0], ["Ni to 3 Ni; C to 3 Ni; O to 3 Ni", 0.09], ["Ni to 3 Ni; C to 1 Ni (×3); O to 3 Ni", 0.17], ["Ni to 3 Ni; C to 3 Ni; C to 1 Ni (×2); O to 3 Ni", 0.26]], "structure_Å": "Ni1 0.00 0.00 1.94; C2 1.39 -2.73 1.65; H3 2.48 -2.43 1.82; H4 1.32 -3.81 1.95; C5 0.56 -1.90 2.58; H6 -0.36 -2.38 2.94; C7 1.10 -0.81 3.31; H8 2.16 -0.56 3.21; H9 0.63 -0.53 4.26; O10 -1.08 1.35 1.28; Ni(s) 1.39 0.09 -0.01; Ni(s) -1.23 0.01 -0.07; Ni(s) 0.10 -2.04 0.15; Ni(s) 2.60 -2.07 0.04; Ni(s) 1.30 -4.23 0.06; Ni(s) 0.13 2.21 0.10; Ni(s) -2.40 2.20 0.11"}, "run_times": ["a search for a fragment's poses with the learned potential PET-MAD (74 atoms): 564 s on 16 vCPUs (AMD EPYC).", "relaxations with a learned potential, and not DFT (74 atoms): 23 s on one shared H100.", "rev-vdW-DF2 relaxation of a slab, 6 runs (64 to 74 atoms): 78 to 703 s each on 16 vCPUs (AMD EPYC, Intel Xeon).", "rev-vdW-DF2 single point on a slab, with a search for lower electronic states, 3 runs (64 to 74 atoms): 145 to 281 s each on 16 vCPUs (AMD EPYC, Intel Xeon).", "r²SCAN+rVV10 single point on a slab, with a search for lower electronic states, 2 runs (64 to 74 atoms): 550 to 606 s each on 16 vCPUs (AMD EPYC, Intel Xeon).", "optB88-vdW single point on a slab, with a search for lower electronic states, 2 runs (64 to 74 atoms): 158 to 184 s each on 16 vCPUs (AMD EPYC).", "RPBE single point on a slab, with a search for lower electronic states, 2 runs (64 to 74 atoms): 137 to 316 s each on 16 vCPUs (AMD EPYC, Intel Xeon).", "rev-vdW-DF2 force constants of an adsorbate by finite differences in the DFT code, 2 runs (74 atoms): 624 to 845 s each on 16 vCPUs (AMD EPYC, Intel Xeon)."]}